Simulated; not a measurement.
{"material": "amorphous SiO₂/largely crystalline HfO₂ with an oxide layer of 75% Sr and 25% Nb", "family": "dipole layers between amorphous silica and largely crystalline hafnia", "design": {"dopant": "Nb", "codopant": "Sr", "share": 75}, "added_cations_1e14_per_cm2": {"Nb": 1.81, "Sr": 5.44}, "method": "Learned potentials made this structure. NEP89 quenched the two films, and PET-MAD relaxed them, and then, with every mass set to 25 u, melted the middle of the stack at 5000 K, held it at 3200 K for 4.5 ps, cooled it to 1400 K in 9 ps and then to 100 K, and relaxed it. r²SCAN at 500 eV (PAW, Γ point, dipole correction) then relaxed it for up to 12 steps, towards 0.12 eV/Å. Atoms tagged 0 stayed where the potentials put them, and those tagged 2 moved as one body. The undoped stacks' and crystalline oxides' values were calculated beforehand in the DFT code, with the same PAW files. A threshold shift is the vacuum step of a blank, which is the same stack with a layer of HfO₂, less this stack's.", "check_against_measurements": "This method missed its check: for six elements, differences between mean shifts were 0.32 V off, where 0.25 was allowed and predicting no change gives 0.44. That supports a large change's direction, and not its size. The other quantities are unchecked. No measured shift was compared for Nb. Measured with Sr alone, in other stacks: the most negative of five caps of unknown dose (Kirsch et al., Applied Physics Letters, 2008), whose shifts were 0.25 to 0.6 V in size (Sivasubramani et al., VLSI Symposium 2007).", "limits": "There is no silicon channel, gate metal or fixed charge, and the layer was put at the interface by hand. The potentials have no explicit long-range electrostatics. PET-MAD's energies favour large dipoles more than r²SCAN's do, so it probably exaggerates differences between layers. The slab's free faces can set its gap. The melt's height is fixed by an assumed volume for each oxide, which the added thickness mostly repeats.", "note": "This is one small glass. Its step scatters from glass to glass by 0.6 to 1.2 V, depending on the layer, so only the mean of many is a prediction. A state's shares are as the DFT code divides it among the atoms, and another division would give other shares.", "zero_of_the_shifts": "The blank only adds HfO₂ to HfO₂, which should shift nothing, yet its vacuum step lies 0.26 ± 0.05 V from that of the stack with no layer, for an unknown cause. So the zero of these shifts is unsure by about that much, and those from the blank were mostly more negative than the measured ones.", "threshold_shift_of_all_cells_V": {"mean": -0.974, "standard_error": 0.083, "cells": 128, "mean_from_the_stack_with_no_layer": -0.709}, "r2SCAN": {"vacuum_step_hafnia_less_silica_eV": 0.354, "slab_gap_eV": 2.747, "highest_filled_state_shares": {"O": 0.96, "Si": 0.02, "Hf": 0.0, "Nb": 0.0, "Sr": 0.02}, "lowest_empty_state_shares": {"O": 0.61, "Si": 0.37, "Hf": 0.0, "Nb": 0.0, "Sr": 0.02}, "threshold_shift_V": -1.994, "largest_force_left_eV_per_angstrom": 0.078, "dopants": {"Nb": {"effective_coordination_number": 4.03, "oxygen_bond_angstrom": 1.867, "share_of_its_oxygens_on_Si": 0.11, "share_of_its_oxygens_on_Hf": 0.67}, "Sr": {"effective_coordination_number": 4.97, "oxygen_bond_angstrom": 2.502, "share_of_its_oxygens_on_Si": 0.4, "share_of_its_oxygens_on_Hf": 0.52}}, "Si_O_Si_bridges": 43, "oxygens_on_one_Si": 9, "O_O_bonds": 0}, "HSE06_on_that_structure": {"vacuum_step_hafnia_less_silica_eV": 0.277, "slab_gap_eV": 3.81}, "structure_from_the_learned_potentials": {"cell_angstrom": [10.5, 10.5, 29.0], "elements": "O O Si O Si O Si O O O O Si O Si O O Si O O O O O O Si O O O O Si O O O Si Si Si O O Si O O Si O Si O O Si Si O O Si O Si Si O Si Si O O O O O O O O O O O Si O O Si Si O O Hf Hf O O O Hf Hf O O O O Hf Hf O Hf O Hf Hf O O O O O O O Hf Hf O O O O O O O O O Hf Hf O O O Hf Hf O O Hf O Hf O O O O Hf O Hf Hf O Hf Hf O O O O O Hf O Hf O O O O Nb Sr Nb O O Sr Sr O O Sr O Sr O O O O O Sr", "tags": "0000110011101101010100000011000010000101101100111010111101000110010010101112212211121221222121112122111121111221121212222122211122211222121212211111111111111111111", "positions_angstrom": [[2.664, 7.051, 7.353], [5.564, 3.476, 7.824], [6.219, 0.589, 6.854], [2.446, 10.055, 8.764], [3.591, 2.849, 11.598], [8.104, 9.942, 10.099], [6.163, 3.412, 6.324], [1.375, 8.033, 5.32], [5.36, 10.329, 12.706], [5.022, 7.75, 12.42], [0.178, 7.666, 12.556], [8.824, 4.387, 7.142], [2.605, 7.665, 11.797], [4.786, 0.246, 11.242], [7.292, 1.156, 7.966], [1.006, 5.715, 10.822], [5.41, 6.345, 5.83], [4.131, 6.972, 9.763], [6.736, 7.254, 5.521], [0.12, 0.082, 9.811], [0.376, 8.959, 7.572], [8.032, 5.595, 7.822], [9.531, 3.603, 8.382], [0.558, 3.048, 8.404], [3.46, 4.846, 8.402], [6.916, 9.828, 6.12], [4.227, 2.872, 13.07], [5.923, 0.974, 10.298], [0.179, 8.973, 5.973], [4.008, 6.889, 5.136], [3.392, 2.081, 8.424], [5.607, 4.732, 5.506], [0.86, 4.141, 11.191], [7.649, 8.38, 6.312], [3.836, 6.4, 8.28], [9.908, 4.815, 6.001], [5.872, 1.86, 5.857], [9.361, 0.352, 10.79], [5.21, 6.528, 7.429], [0.904, 8.113, 9.922], [3.291, 2.162, 14.288], [7.77, 8.082, 7.922], [4.047, 7.898, 11.115], [7.355, 6.434, 10.267], [9.162, 8.438, 5.674], [3.307, 0.58, 7.802], [7.587, 6.757, 8.79], [9.609, 0.262, 12.331], [10.027, 3.811, 11.985], [0.934, 4.253, 5.896], [2.199, 3.618, 11.942], [4.21, 3.451, 8.688], [7.351, 0.808, 9.577], [3.537, 1.268, 11.19], [0.956, 9.443, 9.018], [5.27, 8.914, 13.608], [0.987, 2.714, 5.274], [4.458, 3.521, 10.342], [1.383, 4.032, 7.425], [1.86, 5.415, 5.262], [4.829, 0.07, 7.55], [1.051, 3.153, 9.887], [8.492, 1.77, 10.304], [2.594, 0.757, 6.347], [7.766, 3.491, 6.342], [2.389, 3.17, 15.112], [0.278, 0.039, 5.467], [2.464, 6.873, 5.733], [4.339, 9.374, 10.524], [0.528, 1.597, 7.656], [1.08, 7.276, 11.321], [1.073, 1.298, 6.126], [5.051, 5.244, 18.099], [10.198, 4.283, 15.306], [8.91, 5.334, 19.744], [2.548, 8.732, 23.443], [1.077, 8.735, 22.05], [2.564, 10.273, 19.974], [9.048, 8.743, 21.842], [2.55, 1.73, 23.442], [8.923, 8.711, 19.639], [10.364, 0.044, 20.188], [7.874, 7.039, 19.297], [1.402, 10.483, 23.864], [4.605, 3.458, 20.071], [2.549, 5.228, 23.44], [10.465, 3.481, 22.327], [4.989, 9.221, 17.883], [7.802, 5.234, 23.427], [3.847, 6.981, 23.813], [5.212, 6.982, 22.337], [3.592, 1.563, 19.783], [3.846, 10.481, 23.818], [7.34, 4.242, 19.456], [7.834, 9.314, 17.849], [0.962, 6.933, 16.264], [9.048, 1.732, 21.845], [4.841, 1.591, 18.147], [1.08, 5.231, 22.044], [5.21, 10.482, 22.34], [1.18, 6.987, 18.52], [9.94, 5.486, 17.961], [5.058, 10.458, 20.213], [10.308, 6.97, 20.192], [3.794, 8.736, 21.857], [2.523, 7.067, 20.084], [9.966, 3.444, 20.129], [7.498, 1.868, 18.462], [8.442, 6.792, 15.518], [6.324, 8.734, 22.044], [5.213, 3.481, 22.337], [6.413, 0.133, 18.631], [4.634, 1.612, 15.165], [6.326, 1.73, 22.05], [6.527, 0.439, 16.333], [10.467, 6.983, 22.326], [1.27, 10.36, 18.405], [9.099, 6.986, 23.795], [6.656, 10.48, 23.862], [7.801, 8.734, 23.429], [9.052, 5.234, 21.842], [3.802, 5.451, 19.677], [1.402, 3.482, 23.864], [9.097, 10.485, 23.806], [3.798, 1.729, 21.856], [1.933, 1.897, 18.868], [4.311, 10.411, 16.298], [2.218, 5.2, 18.472], [7.804, 1.731, 23.433], [10.464, 10.485, 22.33], [3.846, 3.478, 23.813], [3.777, 8.654, 19.673], [9.129, 1.618, 19.696], [6.326, 5.234, 22.043], [6.657, 3.486, 23.858], [1.404, 6.98, 23.858], [5.029, 7.057, 20.184], [9.097, 3.484, 23.798], [8.748, 0.128, 16.508], [3.798, 5.228, 21.857], [5.97, 3.481, 18.322], [1.08, 1.734, 22.048], [6.658, 6.984, 23.857], [7.81, 10.438, 20.094], [6.932, 2.913, 13.485], [6.678, 2.24, 15.136], [8.668, 8.583, 13.437], [9.925, 5.9, 16.072], [6.557, 8.596, 14.448], [10.408, 8.75, 18.271], [6.543, 7.229, 17.122], [7.72, 3.942, 11.472], [10.03, 1.05, 17.805], [6.486, 3.618, 16.336], [1.3, 3.398, 17.161], [8.51, 1.762, 15.337], [0.12, 2.233, 13.86], [9.838, 9.748, 15.23], [4.063, 9.13, 14.728], [2.35, 0.938, 13.807], [2.428, 8.538, 18.109], [2.433, 0.214, 16.714], [1.569, 9.138, 14.407]]}, "structure_after_r2SCAN": {"cell_angstrom": [10.5, 10.5, 29.0], "elements": "O O Si O Si O Si O O O O Si O Si O O Si O O O O O O Si O O O O Si O O O Si Si Si O O Si O O Si O Si O O Si Si O O Si O Si Si O Si Si O O O O O O O O O O O Si O O Si Si O O Hf Hf O O O Hf Hf O O O O Hf Hf O Hf O Hf Hf O O O O O O O Hf Hf O O O O O O O O O Hf Hf O O O Hf Hf O O Hf O Hf O O O O Hf O Hf Hf O Hf Hf O O O O O Hf O Hf O O O O Nb Sr Nb O O Sr Sr O O Sr O Sr O O O O O Sr", "tags": "0000110011101101010100000011000010000101101100111010111101000110010010101112212211121221222121112122111121111221121212222122211122211222121212211111111111111111111", "positions_angstrom": [[2.664, 7.051, 7.353], [5.564, 3.476, 7.824], [6.219, 0.589, 6.854], [2.446, 10.055, 8.764], [3.795, 2.789, 11.592], [8.195, 9.988, 10.109], [6.163, 3.412, 6.324], [1.375, 8.033, 5.32], [5.709, 10.219, 12.582], [5.142, 7.685, 12.32], [0.324, 7.475, 12.522], [8.824, 4.387, 7.142], [2.712, 7.878, 11.719], [5.009, 0.22, 11.207], [7.292, 1.156, 7.966], [1.41, 5.692, 10.778], [5.41, 6.345, 5.83], [4.163, 6.971, 9.741], [6.736, 7.254, 5.521], [0.195, 0.067, 9.799], [0.376, 8.959, 7.572], [8.032, 5.595, 7.822], [9.531, 3.603, 8.382], [0.558, 3.048, 8.404], [3.46, 4.846, 8.402], [6.916, 9.828, 6.12], [4.597, 2.915, 12.964], [6.055, 1.061, 10.276], [0.179, 8.973, 5.973], [4.008, 6.889, 5.136], [3.392, 2.081, 8.424], [5.607, 4.732, 5.506], [1.094, 4.15, 11.174], [7.649, 8.38, 6.312], [3.836, 6.4, 8.28], [9.908, 4.815, 6.001], [5.872, 1.86, 5.857], [9.461, 0.407, 10.778], [5.21, 6.528, 7.429], [0.925, 8.051, 9.884], [3.834, 2.166, 14.28], [7.77, 8.082, 7.922], [4.176, 7.944, 11.049], [7.51, 6.458, 10.296], [9.162, 8.438, 5.674], [3.307, 0.58, 7.802], [7.672, 6.769, 8.812], [9.785, 0.369, 12.3], [10.262, 3.914, 11.981], [0.934, 4.253, 5.896], [2.36, 3.472, 11.941], [4.21, 3.451, 8.688], [7.466, 0.853, 9.563], [3.728, 1.204, 11.204], [0.981, 9.404, 9.019], [5.664, 8.786, 13.46], [0.987, 2.714, 5.274], [4.522, 3.514, 10.299], [1.383, 4.032, 7.425], [1.86, 5.415, 5.262], [4.829, 0.07, 7.55], [1.131, 3.162, 9.856], [8.639, 1.811, 10.23], [2.594, 0.757, 6.347], [7.766, 3.491, 6.342], [3.008, 3.195, 15.138], [0.278, 0.039, 5.467], [2.464, 6.873, 5.733], [4.566, 9.379, 10.418], [0.528, 1.597, 7.656], [1.256, 7.249, 11.284], [1.073, 1.298, 6.126], [5.923, 5.324, 17.928], [10.927, 4.444, 15.098], [9.789, 5.424, 19.544], [3.444, 8.823, 23.238], [1.973, 8.826, 21.845], [3.422, 10.361, 19.796], [9.944, 8.834, 21.637], [3.446, 1.821, 23.238], [9.774, 8.794, 19.451], [11.203, 0.168, 19.988], [8.734, 7.115, 19.131], [2.298, 10.574, 23.659], [5.497, 3.533, 19.853], [3.445, 5.319, 23.236], [11.362, 3.572, 22.122], [5.83, 9.263, 17.731], [8.698, 5.325, 23.222], [4.743, 7.072, 23.608], [6.108, 7.074, 22.132], [4.45, 1.647, 19.597], [4.742, 10.572, 23.613], [8.29, 4.252, 19.124], [8.669, 9.409, 17.667], [1.765, 7.1, 16.011], [9.945, 1.824, 21.64], [5.674, 1.617, 17.935], [1.976, 5.322, 21.839], [6.106, 10.573, 22.135], [2.049, 7.082, 18.316], [10.807, 5.609, 17.744], [5.912, 10.541, 20.032], [11.181, 7.054, 19.983], [4.69, 8.827, 21.652], [3.373, 7.152, 19.887], [10.861, 3.535, 19.899], [8.339, 1.869, 18.15], [9.198, 6.95, 15.419], [7.22, 8.825, 21.839], [6.109, 3.573, 22.132], [7.235, 0.173, 18.472], [5.24, 1.594, 15.02], [7.222, 1.822, 21.846], [7.277, 0.402, 16.018], [11.363, 7.074, 22.121], [2.089, 10.468, 18.276], [9.995, 7.077, 23.59], [7.552, 10.572, 23.657], [8.697, 8.825, 23.224], [9.948, 5.326, 21.637], [4.658, 5.535, 19.483], [2.298, 3.574, 23.659], [9.993, 10.576, 23.6], [4.694, 1.82, 21.652], [2.794, 1.997, 18.719], [5.014, 10.424, 16.194], [3.083, 5.303, 18.252], [8.7, 1.822, 23.228], [11.36, 10.576, 22.125], [4.742, 3.569, 23.608], [4.622, 8.73, 19.498], [9.941, 1.731, 19.507], [7.222, 5.325, 21.838], [7.553, 3.577, 23.653], [2.3, 7.071, 23.653], [5.888, 7.142, 19.97], [9.993, 3.575, 23.593], [9.493, 0.37, 16.406], [4.694, 5.32, 21.652], [6.796, 3.544, 18.103], [1.976, 1.825, 21.843], [7.554, 7.076, 23.652], [8.65, 10.536, 19.916], [7.375, 2.698, 13.267], [7.29, 2.21, 14.981], [9.147, 8.753, 13.513], [10.723, 6.058, 15.858], [6.978, 8.286, 14.145], [11.262, 8.85, 18.098], [7.301, 7.276, 16.974], [7.988, 4.05, 11.476], [10.878, 1.214, 17.651], [7.086, 3.663, 16.092], [1.905, 3.496, 17.151], [9.175, 1.968, 15.225], [0.664, 2.283, 13.769], [10.525, 9.983, 15.099], [4.625, 9.119, 14.692], [2.866, 0.977, 13.777], [3.286, 8.636, 17.91], [3.156, 0.305, 16.555], [2.182, 9.177, 14.457]]}, "run_times": ["melt and quench of 2 cells with the learned potential PET-MAD, 64 runs (163 atoms): 3,030 to 8,620 s each on 4 vCPUs (AMD EPYC, Intel Xeon).", "r²SCAN relaxation, 128 runs (163 atoms): 146 to 1,236 s each on 16 vCPUs (AMD EPYC, Intel Xeon).", "HSE06 single point, 4 runs (163 atoms): 432 to 804 s each on 16 vCPUs (AMD EPYC)."]}